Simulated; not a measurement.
{"formula": "PrAl2Si2", "space_group": "P-3m1", "property": "electric field gradients and quadrupole couplings", "method": {"name": "r²SCAN", "program": "our DFT code", "known_error": "In our tests on 74 crystals, 83 quadrupole couplings of various elements lay typically 10% from the measured ones, and within 25% four times in five, though small ones can be far off."}, "notes": ["The gradients are for atoms at rest. Vzz is the tensor's principal value of largest size. A coupling is the size of eQVzz/h, for the isotope's tabulated quadrupole moment Q (Stone, IAEA, INDC(NDS)-0833, 2021).", "In our tests on five metals of lanthanides with 4f in the core, each relaxed in both codes, our DFT code's and VASP's gradients at atoms other than the lanthanide and Pt differed by up to a quarter, and small ones and their asymmetries by more.", "Any hyperfine field from the 4f moments of Pr is left out.", "The remaining notes are on the crystal's structure and ground state.", "Pr is calculated as trivalent, with its 4f electrons held in the core, so their moment and levels are left out. Its PAW file is pslibrary's, regenerated with an added f projector that was set by agreement with VASP."], "caution": "Some of these results are doubtful; see the notes after them.", "structure": {"cell": {"a": 4.218, "c": 6.92}, "sites": [["Pr", "1a", 0, 0, 0], ["Al", "2d", "1/3", "2/3", 0.3627], ["Si", "2d", "1/3", "2/3", 0.7276]], "relaxed_in": "r²SCAN", "starting_structure": "a calculated one from the Materials Project"}, "values": {"sites": {"Pr": {"Vzz_1e21_V_per_m2": null}, "Al": {"Vzz_1e21_V_per_m2": -0.26, "asymmetry": 0.0, "Vzz_axis": "along c (towards a neighbouring Si)", "isotope": "27Al", "quadrupole_coupling_size_MHz": 0.908, "highest_NQR_line_MHz": 0.272}, "Si": {"Vzz_1e21_V_per_m2": -0.68, "asymmetry": 0.0}}}, "ground_state": {"method": "r²SCAN", "program": "our DFT code", "energy_above_hull_meV_per_atom": 7, "magnetic_order_without_4f_moments": "none"}, "notes_on_the_results": {"notes": ["In 10²¹ V/m², Vzz comes out as −1.25 (asymmetry 0.00) at Pr. That isn't given as a value, since the 4f electrons are frozen as a round shell, which leaves out their own gradient.", "By Löwdin's projections, Al's p orbital along the axis of Vzz holds 0.66 electrons, and the two across it 0.63 each on average. These counts move charge from anions to cations, so they compare only between sites with like neighbours, and to about 0.03 electron. In our tests an imbalance of under 0.2 electron followed the gradient poorly.", "At Si, a coarser mesh of k-points may change the gradient by up to a quarter, or by 0.04 × 10²¹ V/m² where it is small."]}, "run_times": {"this_property": ["Our DFT code, r²SCAN single point with electric field gradients (5 atoms, 4,356 k-points): 6 s on 16 vCPUs (AMD EPYC).", "Our DFT code, r²SCAN single point with electric field gradients (5 atoms, 2,025 k-points): 11 s on 4 vCPUs (AMD EPYC).", "Our DFT code, r²SCAN single point (5 atoms, 972 k-points): 9 s on 4 vCPUs (AMD EPYC).", "Together these used 2.9 vCPU-minutes."]}}